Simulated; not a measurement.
{"subject": "A step of wet etching: the Si–Si bond of Si(SiH₃)(OH)₂–SiH₃, attacked in water by H₂O₂, as an oxidant, with no further water molecules", "context": "The cluster is a free molecule that stands for one site of silicon, with no lattice to hold it. The etchant is met in peroxide baths. Clusters and etchants are crossed systematically, so this needn't be a workable etch, and one step's rate isn't a film's etch rate.", "cluster_smiles": "O[Si:1](O)([SiH3])[SiH3:2]", "etchant_smiles": "[OH:3][OH:4]", "numbered_atoms": "1 is the centre, 2 leaves it, and 3 or an atom like it attacks, and parts from 4. Protons on N, O, S and halogens are free to move, so the names are of the starting forms.", "total_charge": 0, "method": {"search": "A learned potential (OrbMol-v2), with a correction for the solvent that we fitted to DFT, searched at random for the complexes, intermediates and saddles, with protons passing directly or by way of the other molecules. It kept only paths on which the named etchant breaks the named bond, though a water may bind the centre too, and which leave the cluster's other bonds whole. So an attack by another of the molecules, on another bond or on a capping group may be faster. Most of that search ran on a quicker network that we taught to copy the potential, which then refined the lowest. A further search sought only a 1,2-shift, in which the oxidant's O binds one end of the bond, and the other end moves on to it as the oxidant splits. All structures are closed shells, so no path by way of radicals, or of the solid's own electrons and holes, was searched.", "structures_and_vibrations": "B3LYP-D4 in PySCF, in a C-PCM continuum of water with SMD's radii (but at least 2 Å for metals), then converged the lowest candidates, followed each saddle downhill to both its ends by relaxations in short steps, and gave the vibrations, by differences of its forces. Its basis is def2-SVP on H to F, and def2-TZVP on heavier atoms without the main groups' f functions, with diffuse functions on N, chalcogens and halogens. Every structure, vibration and energy here is from DFT or beyond. ", "energies": "Final energies are single points by PySCF, in the def2-TZVPD basis with density fitting, in SMD's continuum of water at 25 °C, with SMD18's radii for Br and I and at least 2 Å for each metal. Elements past Kr have def2's scalar-relativistic core potentials, and there is no other relativity, no spin–orbit coupling and no counterpoise correction. The second continuum is C-PCM, with 1.2 times the van der Waals radii (1.32 Å for H, and at least 2.4 Å for metals) and no surface tensions. The values in a vacuum are on the same structures. There most ions with two or more negative charges don't bind their last electrons, which only the basis holds in. CCSD(T) is a composite estimate of its basis limit in a vacuum, with ωB97M-V's solvation energy added: Hartree–Fock in quadruple zeta, MP2's correlation extrapolated from triple and quadruple zeta (both by PySCF), and Psi4's DLPNO-CCSD(T) less its local MP2 in triple zeta, with its normal cut-offs, but for a tight one on pairs and looser ones on triples. The bases are jun-cc-pV(n+d)Z for H, B to F and Al to Cl, cc-pwCVnZ for the d block, and aug-cc-pwCVnZ less its highest diffuse shell for the heavier p block, with core potentials from Cu on. The d block's outer cores and the heavier p block's d shells are correlated, and other cores are frozen. On 14 small reactions of ours, the local approximation was 0.014 eV (0.6% of their mean size) from canonical CCSD(T) on average, and at most 0.04 eV (3%), and bound every complex a little too weakly.", "charges_and_bond_orders": "Charges, Wiberg's bond orders (both in intrinsic atomic orbitals) and frontier levels are ωB97M-V's in SMD. Atoms are numbered by their lines in that point's own structure, and angles are in degrees.", "free_energies": "A free energy adds to each method's energy the zero-point and thermal terms of a rigid rotor and harmonic oscillator, with Grimme's free-rotor entropy for soft modes, at 1 mol/L. Each state is the lowest arrangement that was found for it, with no symmetry number or entropy of conformers, so values are for one bond. Changes of conformer and of hydrogen bonds, the moves of protons away from an intermediate's centre or within the reactants' and products' complexes, and a metal's uptake of water are all taken to be fast.", "barriers_and_rates": "The barrier is the largest rise in free energy along the path, from the separate reactants, their complex, or any intermediate that is reached before that rise's top. B3LYP-D4, with estimated thermal terms, judges which minima off the path are so reached. But where such a minimum seemed deep enough to raise the barrier, and its way in lay within about 30 kJ/mol of that top, ωB97M-V at 25 °C settles it for all methods. Every method's barrier is along the path that is lowest by ωB97M-V, which needn't be its own lowest. Rates are Eyring's, with no tunnelling or recrossing. The continuum is that of pure water at 25 °C at every temperature, which is a rough stand-in for a hot or concentrated bath, and its own entropy is counted in the energy. Bringing molecules together costs a gas's entropy here, so a barrier from the separate reactants probably grows too fast with temperature, by roughly 15 kJ/mol in 100 K, and these rates give no reliable activation energy."}, "known_errors": "These calculations missed their check against measurements, in every method. On 31 measured rates of molecules in water, ωB97M-V's barriers are 13 kJ/mol (17%) off on average, which is over a hundredfold in rate. It orders 49 of 53 clearly different pairs of molecules' rates rightly, but its differences are about as far off as the measured ones are large. Against 19 etch rates of Si, Ge and their compounds, each taken as one site's barrier, it's 27 kJ/mol (30%) off, and orders only 16 of 21 clear pairs rightly, so it doesn't predict selectivities. Its 22 activation energies are 30 kJ/mol (51%) too low on average. No molecule tested an oxidation, fluoride's attack on Si, or any bond of Si or Ge but Si–O, and nothing tested HfO₂, ZrO₂, a low-k film or any III–V compound but AlN. For Si–Si and Si–H bonds, ωB97M-V's barriers are 4 kJ/mol (5%) off on average against five etch rates of silicon, in baths with no oxidant. In our oxidations by peroxides, ωB97M-V is on average 14 kJ/mol (about 12% of the barrier) above CCSD(T) at 100 highest saddles whose O–O is over 1.7 Å, by up to 49, but on average level with it at 292 shorter ones. So a barrier with a long O–O is probably too high, and its choice between two mechanisms with unlike O–O lengths is unreliable. The products' complex is the lowest oxidised form that was found, which may lie further steps beyond the last saddle. In our own tests, three new searches in place of the one, with an earlier and less thorough way of following them up, moved 102 barriers by 4 kJ/mol (6%) on average, 13 of them by over 10, and by at most 26. Converging and vibrating the structures again in a triple-zeta basis on every atom moved 21 smaller cases' barriers by 1.2 kJ/mol (1.4%) on average, and by at most 4. The forces leave out the grid's response. Adding it, on a finer grid, moved 34 structures' free energies by 0.3 kJ/mol on average (0.4% of a typical barrier), and by at most 3.", "separate_reactants": {"about": "The zero of every level is the cluster alone at 1 mol/L, and the etchant together with its waters at 1 mol/L, each in the continuum.", "cluster": {"centre": "Si2", "centre's_charge": 1.08, "centre's_neighbours": [{"atoms": "Si2–Si5", "group": "SiH₃, which leaves", "length_ang": 2.353, "bond_order": 0.93, "charge": 0.33}, {"atoms": "Si2–O1", "group": "OH", "length_ang": 1.664, "bond_order": 0.75, "charge": -0.91, "hydrogen_bonds_accepted": 0, "angle_from_the_leaving_atom": 111}, {"atoms": "Si2–O3", "group": "OH", "length_ang": 1.664, "bond_order": 0.75, "charge": -0.91, "hydrogen_bonds_accepted": 0, "angle_from_the_leaving_atom": 104}, {"atoms": "Si2–Si4", "group": "SiH₃", "length_ang": 2.353, "bond_order": 0.93, "charge": 0.33, "angle_from_the_leaving_atom": 115}], "highest_filled_eV": -9.265, "lowest_empty_eV": 0.773}, "etchant_with_its_waters": {"molecules": "H₂O₂", "highest_filled_eV": -11.166}}, "mechanism": "oxidation in one step", "lowest_path_found": [{"point": "the reactants' complex", "molecules": "Si₃H₈O₂ + H₂O₂", "free_energy_at_25_C_kJ_per_mol": {"ωB97M-V": 21.5, "PBE0-D3(BJ)": 19.5, "r²SCAN-D4": 18.3, "LC-ωPBE-D3(BJ)": 23.8, "CCSD(T)": 22.2, "ωB97M-V in C-PCM": 21.4}, "energy_without_thermal_terms_by_ωB97M-V_kJ_per_mol": -24.7, "centre": "Si2", "centre's_charge": 1.05, "centre's_neighbours": [{"atoms": "Si2–Si5", "group": "SiH₃, which leaves", "length_ang": 2.353, "bond_order": 0.93, "charge": 0.33}, {"atoms": "Si2–O1", "group": "OH", "length_ang": 1.661, "bond_order": 0.76, "charge": -0.91, "hydrogen_bonds_accepted": 0, "angle_from_the_leaving_atom": 111}, {"atoms": "Si2–O3", "group": "OH", "length_ang": 1.68, "bond_order": 0.72, "charge": -0.87, "hydrogen_bonds_accepted": 1, "angle_from_the_leaving_atom": 103}, {"atoms": "Si2–Si4", "group": "SiH₃", "length_ang": 2.352, "bond_order": 0.94, "charge": 0.36, "angle_from_the_leaving_atom": 116}]}, {"point": "saddle 1", "what": "Between the two ends of its descents, Si2–O7 forms, Si5–O7 forms, Si2–Si5 breaks, O6–O7 breaks and H17 moves from O7 to O6.", "unstable_mode_per_cm": "534i", "that_mode_mostly_changes": ["O6–O7", "Si5–O7", "Si2–O7"], "free_energy_at_25_C_kJ_per_mol": {"ωB97M-V": 135.0, "PBE0-D3(BJ)": 113.9, "r²SCAN-D4": 69.9, "LC-ωPBE-D3(BJ)": 162.7, "CCSD(T)": 114.0, "ωB97M-V in C-PCM": 136.3}, "energy_without_thermal_terms_by_ωB97M-V_kJ_per_mol": 91.8, "centre": "Si2", "centre's_charge": 1.22, "centre's_neighbours": [{"atoms": "Si2–Si5", "group": "SiH₃, which leaves", "length_ang": 2.48, "bond_order": 0.65, "charge": 0.34}, {"atoms": "Si2–O1", "group": "OH", "length_ang": 1.659, "bond_order": 0.74, "charge": -0.9, "hydrogen_bonds_accepted": 0, "angle_from_the_leaving_atom": 122}, {"atoms": "Si2–O3", "group": "OH", "length_ang": 1.657, "bond_order": 0.74, "charge": -0.91, "hydrogen_bonds_accepted": 0, "angle_from_the_leaving_atom": 118}, {"atoms": "Si2–Si4", "group": "SiH₃", "length_ang": 2.386, "bond_order": 0.84, "charge": 0.3, "angle_from_the_leaving_atom": 91}, {"atoms": "Si2–O7", "group": "OH(O)", "length_ang": 1.956, "bond_order": 0.35, "charge": -0.44, "hydrogen_bonds_accepted": 0, "angle_from_the_leaving_atom": 70}], "other_changing_bonds": [{"atoms": "Si5–O7", "length_ang": 2.578, "bond_order": 0.16}, {"atoms": "O6–O7", "length_ang": 1.71, "bond_order": 0.71}]}, {"point": "the products' complex", "molecules": "Si₃H₈O₃ + H₂O", "free_energy_at_25_C_kJ_per_mol": {"ωB97M-V": -538.7, "PBE0-D3(BJ)": -515.9, "r²SCAN-D4": -532.2, "LC-ωPBE-D3(BJ)": -526.6, "CCSD(T)": -547.3, "ωB97M-V in C-PCM": -540.7}, "energy_without_thermal_terms_by_ωB97M-V_kJ_per_mol": -582.6, "centre": "Si2", "centre's_charge": 1.57, "centre's_neighbours": [{"atoms": "Si2–Si5", "group": "SiH₃(O), which leaves", "length_ang": 3.174, "bond_order": 0, "charge": 1.04}, {"atoms": "Si2–O1", "group": "OH", "length_ang": 1.636, "bond_order": 0.77, "charge": -0.94, "hydrogen_bonds_accepted": 0}, {"atoms": "Si2–O3", "group": "OH", "length_ang": 1.647, "bond_order": 0.75, "charge": -0.91, "hydrogen_bonds_accepted": 0}, {"atoms": "Si2–Si4", "group": "SiH₃", "length_ang": 2.344, "bond_order": 0.89, "charge": 0.27}, {"atoms": "Si2–O7", "group": "O(Si)", "length_ang": 1.64, "bond_order": 0.71, "charge": -1.02, "hydrogen_bonds_accepted": 0}]}], "barrier": {"at_25_C_kJ_per_mol": {"ωB97M-V": 135.0, "PBE0-D3(BJ)": 113.9, "r²SCAN-D4": 69.9, "LC-ωPBE-D3(BJ)": 162.7, "CCSD(T)": 114.0, "ωB97M-V in C-PCM": 136.3}, "range_over_the_methods_kJ_per_mol": 92.8, "that_range_as_percent_of_ωB97M-V's_barrier": 69, "by_ωB97M-V_it_runs": "from the separate reactants to saddle 1", "its_parts_by_ωB97M-V_kJ_per_mol": {"energy_in_a_vacuum": 90.6, "the_continuum": 1.2, "zero_point_energy": 1.5, "thermal_enthalpy": -0.2, "minus_T_times_entropy": 41.9}, "the_same_rise_by_the_structures'_B3LYP-D4_kJ_per_mol": 111.7}, "rates": [{"celsius": 25, "barrier_by_ωB97M-V_kJ_per_mol": 135.0, "log10_of_the_rate_per_second_with_1_mol_per_L_of_etchant": {"ωB97M-V": -10.9, "PBE0-D3(BJ)": -7.2, "r²SCAN-D4": 0.5, "LC-ωPBE-D3(BJ)": -15.7, "CCSD(T)": -7.2, "ωB97M-V in C-PCM": -11.1}, "log10_of_the_dilute_rate_constant_from_the_separate_reactants_by_ωB97M-V_L_per_mol_s": -10.9}, {"celsius": 80, "barrier_by_ωB97M-V_kJ_per_mol": 142.7, "log10_of_the_rate_per_second_with_1_mol_per_L_of_etchant": {"ωB97M-V": -8.2, "PBE0-D3(BJ)": -5.1, "r²SCAN-D4": 1.4, "LC-ωPBE-D3(BJ)": -12.3, "CCSD(T)": -5.1, "ωB97M-V in C-PCM": -8.4}}], "net_reaction": {"about": "That bond's reaction with the neutral reagent, between separate molecules in the continuum with no explicit water, each at 1 mol/L but for water, which is pure. The path's own products may differ from these, as by taking up water. Against eight measured equilibria, ωB97M-V's net reactions are 28 kJ/mol (109%) too favourable for the four in which HF replaces a borate's OH, and 6 (47%) off on average for the rest.", "smiles": "OO + O[Si](O)([SiH3])[SiH3] >> O + O[Si](O)([SiH3])O[SiH3]", "free_energy_at_25_C_kJ_per_mol": {"ωB97M-V": -546.1, "PBE0-D3(BJ)": -519.1, "r²SCAN-D4": -534.9, "LC-ωPBE-D3(BJ)": -534.3, "CCSD(T)": -556.0, "ωB97M-V in C-PCM": -548.6}, "energy_without_thermal_terms_by_ωB97M-V_kJ_per_mol": -561.4}, "other_saddles_or_held_points": {"about": "These are the structures' own B3LYP-D4 energies, with no thermal terms, above the reactants' complex. None is on the paths above.", "list": [{"between": ["the products' complex", "a side reaction's product"], "is_a_saddle": true, "energy_kJ_per_mol": 66.2, "changing_bonds_ang": ["Si–O 1.99", "Si–Si 2.45", "Si–O 2.55", "O–O 1.65"]}, {"between": ["the reactants' complex", "a side reaction's product"], "is_a_saddle": true, "energy_kJ_per_mol": 107.8, "changing_bonds_ang": ["O–H 1.27", "Si–O 2.25", "O–H 1.15"]}]}, "starts_in_the_search": 17748, "series": ["Si–SiH₃, with OH or SiH₃ on the centre, in which what changes is the number of SiH₃ groups on the centre", "Si(SiH₃)–SiH₃, with H or OH on the centre, in which what changes is the number of OH groups on the centre", "Si(SiH₃)–SiH₃, with OH or F on the centre, in which what changes is the number of F groups on the centre", "M(OH)₂ with two M′H₃ groups, one of which leaves, in which what changes is the elements M and M′", "Si(SiH₃)(OH)₂–SiH₃ with each etchant"], "structures_ang": {"the separate cluster": ["O -1.272 -1.494 0.429", "Si -0.250 -0.180 0.429", "O -0.117 0.490 1.946", "Si -1.259 1.321 -1.077", "Si 1.951 -0.820 -0.104", "H -1.014 -2.288 0.924", "H -0.899 0.903 2.347", "H -2.605 1.724 -0.587", "H -0.422 2.542 -1.217", "H -1.409 0.693 -2.417", "H 2.867 0.349 -0.034", "H 1.998 -1.378 -1.482", "H 2.433 -1.861 0.844"], "the reactants' complex": ["O -0.370 0.928 -1.387", "Si 0.013 0.512 0.175", "O -1.250 -0.388 0.819", "Si 0.334 2.537 1.328", "Si 1.822 -0.992 0.237", "O -1.270 -1.683 -2.177", "O -2.090 -2.202 -1.114", "H -0.660 0.166 -1.932", "H -2.053 0.076 1.109", "H 1.409 3.325 0.671", "H -0.920 3.338 1.333", "H 0.735 2.258 2.731", "H 3.025 -0.373 -0.378", "H 1.483 -2.228 -0.521", "H 2.145 -1.367 1.639", "H -0.506 -2.290 -2.180", "H -1.847 -1.616 -0.352"], "saddle 1": ["O -1.734 -1.044 -0.036", "Si -0.408 -0.126 0.352", "O 0.244 -0.345 1.860", "Si -1.509 1.950 0.770", "Si 1.028 0.914 -1.381", "O 1.043 -3.021 0.282", "O 0.862 -1.440 -0.345", "H -1.606 -1.971 -0.292", "H 0.785 -1.137 2.015", "H -2.345 1.885 2.003", "H -2.389 2.319 -0.371", "H -0.513 3.042 0.948", "H 2.132 1.503 -0.582", "H 0.167 2.000 -1.922", "H 1.587 0.150 -2.524", "H 1.995 -2.942 0.478", "H 0.663 -1.737 -1.257"], "the products' complex": ["O 0.676 0.429 1.838", "Si 1.012 -0.518 0.547", "O 2.151 -1.548 1.142", "Si 1.770 0.712 -1.298", "Si -1.812 -1.425 -0.584", "O -1.426 2.087 1.477", "O -0.310 -1.373 0.090", "H -0.084 1.061 1.741", "H 2.549 -2.197 0.542", "H 2.976 1.510 -0.949", "H 0.703 1.645 -1.751", "H 2.112 -0.189 -2.431", "H -1.760 -0.891 -1.967", "H -2.754 -0.609 0.221", "H -2.259 -2.836 -0.606", "H -1.319 2.587 0.652", "H -2.226 1.555 1.334"]}, "run_times": ["search by a learned potential (OrbMol-v2) plus a model of solvation, 3 runs (13 to 17 atoms): 25 to 979 s each on 16 vCPUs (AMD EPYC).", "convergence of saddles, with the descents to their ends, by B3LYP-D4 in C-PCM water, in PySCF, 5 runs (17 atoms): 225 to 511 s each on 8 vCPUs (AMD EPYC, Intel Xeon).", "relaxation of the lowest candidates by B3LYP-D4 in C-PCM water, in PySCF, 2 runs (17 atoms): 196 to 204 s each on 8 vCPUs (Intel Xeon).", "search by a learned potential (OrbMol-v2) plus a model of solvation, 2 runs (17 atoms): 249 to 273 s each on 32 vCPUs (AMD EPYC).", "vibrations by B3LYP-D4 in C-PCM water, in PySCF, 4 runs (14 to 17 atoms): 86 to 203 s each on 16 vCPUs (AMD EPYC).", "def2-TZVPD single points in PySCF, in four functionals in SMD water, and in ωB97M-V also in C-PCM and a vacuum, 7 runs (3 to 17 atoms): 18 to 1,137 s each on 4 vCPUs (AMD EPYC, Intel Xeon).", "relaxation of the lowest candidates by B3LYP-D4 in C-PCM water, in PySCF, 4 runs (3 to 14 atoms): 17 to 145 s each on 4 vCPUs (AMD EPYC).", "vibrations by B3LYP-D4 in C-PCM water, in PySCF, 3 runs (3 to 13 atoms): 7 to 368 s each on 4 vCPUs (AMD EPYC).", "search by a learned potential (OrbMol-v2) plus a model of solvation, 2 runs (3 to 4 atoms): 10 to 60 s each on 4 vCPUs (AMD EPYC)."]}